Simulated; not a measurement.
{"property": "hyperfine couplings of a paramagnetic defect, as ESR and ENDOR would see them", "host": "rutile GeO₂", "formula": "GeO2", "defect": "Ga on a site of Ge next to Si on a site of Ge", "symbol": "Ga_Ge–Si_Ge", "charge": 0, "spin_S": "1/2", "method": "Every coupling is calculated by DFT, and not measured, in the plane-wave PAW program VASP 6.6.1 (a patched build), with the tensors as in Szász, Hornos, Marsman and Gali (Phys. Rev. B 88, 075202). Each is under its method's name: the screened hybrid HSE06; DD-PBE0, an unscreened hybrid with a share of 1/ε∞ = 0.249 of exact exchange (with ε∞ from r²SCAN in our DFT code); the meta-GGA r²SCAN; or the GGA PBEsol. With less exact exchange a trapped carrier tends to spread further. The cell has 144 sites, on r²SCAN's lattice from our DFT code, with the Γ point alone, a cutoff of 405 eV and the PAW files Ga_d_GW, Ge_d_GW, O and Si_GW. The starting structure and the spin came from an earlier search over sites, shapes and spins, in r²SCAN and HSE06 in our DFT code. HSE06 relaxed it at that spin, aiming at forces under 0.05 eV/Å. Each method was then made self-consistent at that one structure and spin, from HSE06's orbitals. The contact term includes VASP's perturbative term for the core's polarisation at O, which VASP finds with a GGA's potential in every method. It leaves out the frozen core's polarisation at Ga, Ge and Si. The calculation is scalar-relativistic, with no spin–orbit coupling, and so has no g shift and no orbital term. It has no vibrations either. Nuclear spins, moments and abundances are from EasySpin's table, after Stone (IAEA INDC(NDS)-0658 and 0650).", "lab_check": "For nuclei other than transition-metal guests' own, the method passed its check against 73 measured couplings of 45 centres: HSE06's median error in a coupling's size was 7%, with 65 within 30%. DD-PBE0's was 7%, r²SCAN's 10% and PBEsol's 19%. HSE06's median error in 16 measured quadrupole couplings' sizes was 8%, and 58 of 71 centres had the point group of their source's model. Signs weren't checked, and many of the measured values were read from abstracts or from others' tables. Another 8 measured centres have no finished calculation.", "known_error": "In tests in HSE06 on a few centres, the largest coupling of the atom with the most spin changed by up to 7% in a cell twice as large (5 centres, in SiC, AlN, Si₃N₄ and HfO₂), by up to 3% with a higher cutoff and finer grids (9 centres), and by under 1% when relaxed further (10). In the first two of those tests, weaker couplings changed by up to 11% and 6%. All of those were at the Γ point. For five more centres in smaller cells of InGaZnO₄, In₂O₃ and ZnO, three of them at a mean-value point, the higher cutoff and finer grids changed none by over 4%. In narrower gaps the spin reaches further, and the errors are larger: for Se⁺ in Si, in PBEsol, 512 sites on a mesh changed the nearest Si's coupling by about 20%, and a weaker one by over a factor of two. Each PAW file was tested on a few small radicals or free ions, against all-electron X2C in PySCF in the same functional, with the coupling's operator by our own code. Each isotope below has VASP's error in a for the worst test with s-like spin, and for the worst with pure p or d spin, whose a comes from polarisation alone, where there was such a test. Those errors are percentages of the all-electron HSE06 value, and a positive one lies on the side away from zero. With p or d spin, much of r²SCAN's and PBEsol's difference from HSE06 in a is this error in the core's treatment, so b and the atoms' spins compare the functionals more fairly. The field gradients weren't tested in that way. Quadrupole couplings of B, Zn, Ga, Ge and In may be somewhat off. Searching 61 defects again, with three times the random moves, found a lower state at 7 of their 183 stable charges (4%).", "definitions": "Couplings are for H = S·A·I, with the state's whole spin S, and include the sign of the isotope's magnetic moment. The isotropic part a is the contact term. The axial part b is half of the dipolar principal value of largest size, so an axial tensor has a + 2b along its axis and a − b across it. At g = 2, 28.0 MHz splits a line by 1 mT. Vzz is the electric field gradient's principal value of largest size, and η is |Vxx − Vyy|/|Vzz|. In the methods other than HSE06, b and Vzz are from the principal values whose axes lie nearest to HSE06's. An atom's spin is the net spin, in electrons, of all the space that is nearer to it than to any other atom, so a vacancy's is shared among its neighbours. The parts by angular momentum are those within its PAW sphere, which misses much of a diffuse orbital and can take in some of a neighbour's. Places are in Å from the defect's middle. They and the axes are in the Cartesian frame of the primitive cell below. A small v is a vacancy.", "structure_in_HSE06": {"in_words": "One Si lies on a 6-fold site of Ge, with 6 O at 1.74 to 1.84 Å. One Ga lies on a 6-fold site of Ge, with 6 O at 1.89 to 2.08 Å. Those two atoms are 2.95 Å apart.", "atoms_as_element_x_y_z_spin": ["Si 0.00 0.00 1.47 -0.01", "Ga 0.00 0.00 -1.47 -0.01", "O -0.78 0.78 2.81 0.00", "O -0.78 0.78 0.12 0.01", "O 0.88 -0.88 2.79 0.00", "O -1.21 -1.37 1.40 0.06", "O 1.37 1.21 1.40 0.06", "O 0.91 -0.91 0.16 0.78", "O -0.82 0.82 -2.97 0.00", "O -1.30 -1.45 -1.44 0.01", "O 1.45 1.30 -1.44 0.01", "O 0.93 -0.93 -2.93 0.00"]}, "spin_on_all_atoms_by_element": {"HSE06": {"Ga": -0.01, "Ge": -0.01, "O": 1.03, "Si": -0.01}, "DD-PBE0": {"Ga": -0.01, "Ge": -0.01, "O": 1.03, "Si": -0.01}, "r²SCAN": {"Ga": -0.01, "Ge": -0.03, "O": 1.04, "Si": -0.01}, "PBEsol": {"Ga": 0.0, "Ge": -0.03, "O": 1.04, "Si": -0.01}}, "isotopes": {"⁶⁹Ga": {"I": "3/2", "γ/2π_MHz/T": 10.248, "Q_barn": 0.171, "natural_abundance_percent": 60.108, "tests_on_radicals": {"with s-like spin": {"all_electron_a_in_HSE06_MHz": 1783, "VASP's_error_percent": {"HSE06": -1, "r²SCAN": -3, "PBEsol": 0}}, "with pure p spin": {"all_electron_a_in_HSE06_MHz": -310, "VASP's_error_percent": {"HSE06": 22, "r²SCAN": 31, "PBEsol": 5}}, "VASP's_error_in_b_in_HSE06_percent": -2}}, "²⁹Si": {"I": "1/2", "γ/2π_MHz/T": -8.465, "natural_abundance_percent": 4.6832, "tests_on_radicals": {"with s-like spin": {"all_electron_a_in_HSE06_MHz": -416, "VASP's_error_percent": {"HSE06": 1, "r²SCAN": -5, "PBEsol": 2}}, "with pure p spin": {"all_electron_a_in_HSE06_MHz": -145, "VASP's_error_percent": {"HSE06": 3, "r²SCAN": -15, "PBEsol": 8}}, "VASP's_error_in_b_in_HSE06_percent": -1}}, "¹⁷O": {"I": "5/2", "γ/2π_MHz/T": -5.774, "Q_barn": -0.0256, "natural_abundance_percent": 0.038, "tests_on_radicals": {"with s-like spin": {"all_electron_a_in_HSE06_MHz": -275, "VASP's_error_percent": {"HSE06": 3, "r²SCAN": 15, "PBEsol": 6}}, "with pure p spin": {"all_electron_a_in_HSE06_MHz": -58.8, "VASP's_error_percent": {"HSE06": 5, "r²SCAN": 69, "PBEsol": 19}}, "VASP's_error_in_b_in_HSE06_percent": 2}}, "⁷³Ge": {"I": "9/2", "γ/2π_MHz/T": -1.49, "Q_barn": -0.19, "natural_abundance_percent": 7.73, "tests_on_radicals": {"with s-like spin": {"all_electron_a_in_HSE06_MHz": -209, "VASP's_error_percent": {"HSE06": -3, "r²SCAN": -4, "PBEsol": 0}}, "with pure p spin": {"all_electron_a_in_HSE06_MHz": -60.2, "VASP's_error_percent": {"HSE06": -12, "r²SCAN": -18, "PBEsol": 1}}, "VASP's_error_in_b_in_HSE06_percent": -1}}}, "about_the_shells": "No symmetry was imposed on the runs. The approximate point group has those of the crystal's operations that keep the nearby atoms within 0.07 Å (0.2 Å in a flexible network, if its bonds match), and the main spins and their couplings within 15%, in HSE06 or on a mesh if one was run. Spins and tensors are averaged over it, since the supercell and its k-point often have less symmetry than the defect. Where they split like nuclei by more than that, the group found is too low. A shell is the nuclei of one element that lie about as far from the defect's middle and whose principal values match within about 5% of the largest, by symmetry or by chance. Its values are their mean, and its place, neighbours and axis are those of one of them. Only the defect's own atoms, those with the most spin and the most strongly coupled are given, and none that lies nearly as close to the defect's image in the next cell. The values are for one frozen structure, whose spin can be gathered on fewer atoms than ESR finds. A real centre that hops or tunnels between like distortions shows their average, and one on another of the host's sites may differ.", "approximate_point_group": "Cs", "shells": [{"nucleus": "⁶⁹Ga", "count": 1, "role": "the defect's own", "place_Å": "0.00 0.00 -1.47", "from_the_nearest_atom_with_the_most_spin_Å": 2.08, "neighbours": "6 O at 1.89 to 2.08 Å", "spin_on_each_atom": {"HSE06": -0.005, "DD-PBE0": -0.005, "r²SCAN": -0.005, "PBEsol": -0.004}, "spin_in_its_sphere_in_HSE06": {"s": -0.002, "p": -0.004, "d": -0.001}, "isotropic_a_MHz": {"HSE06": -30.4, "DD-PBE0": -30.1, "r²SCAN": -33.7, "PBEsol": -29.6}, "axial_b_MHz": {"HSE06": -0.59, "DD-PBE0": -0.59, "r²SCAN": -0.65, "PBEsol": -0.4}, "principal_values_in_HSE06_MHz": [-31.6, -30.2, -29.4], "axis_of_b_in_HSE06": "0.65 -0.65 0.40", "quadrupole_coupling_eQVzz/h_MHz": {"HSE06": 15.2, "DD-PBE0": 15.3, "r²SCAN": 12.7, "PBEsol": 11.9}, "η_in_HSE06": 0.57}, {"nucleus": "²⁹Si", "count": 1, "role": "the defect's own", "place_Å": "0.00 0.00 1.47", "from_the_nearest_atom_with_the_most_spin_Å": 1.84, "neighbours": "6 O at 1.74 to 1.84 Å", "spin_on_each_atom": {"HSE06": -0.011, "DD-PBE0": -0.011, "r²SCAN": -0.009, "PBEsol": -0.006}, "spin_in_its_sphere_in_HSE06": {"s": -0.002, "p": -0.006, "d": -0.003}, "isotropic_a_MHz": {"HSE06": 19.5, "DD-PBE0": 19.5, "r²SCAN": 17.3, "PBEsol": 13.2}, "axial_b_MHz": {"HSE06": -0.48, "DD-PBE0": -0.49, "r²SCAN": -0.2, "PBEsol": -0.18}, "principal_values_in_HSE06_MHz": [20.1, 19.7, 18.5], "axis_of_b_in_HSE06": "-0.35 0.35 0.87"}, {"nucleus": "¹⁷O", "count": 1, "role": "the one with the most spin in HSE06", "place_Å": "0.91 -0.91 0.16", "neighbours": "1 Si at 1.84 Å, 1 Ge at 2.05 Å and 1 Ga at 2.08 Å", "spin_on_each_atom": {"HSE06": 0.783, "DD-PBE0": 0.786, "r²SCAN": 0.49, "PBEsol": 0.35}, "spin_in_its_sphere_in_HSE06": {"s": 0.013, "p": 0.642}, "isotropic_a_MHz": {"HSE06": -56.2, "DD-PBE0": -55.5, "r²SCAN": -60.4, "PBEsol": -16.2}, "core's_part_of_a_in_HSE06_MHz": 103, "axial_b_MHz": {"HSE06": -121, "DD-PBE0": -121, "r²SCAN": -76.1, "PBEsol": -52.7}, "principal_values_in_HSE06_MHz": [-298, 64.9, 64.2], "axis_of_b_in_HSE06": "0.71 0.71 0.00", "quadrupole_coupling_eQVzz/h_MHz": {"HSE06": -11.0, "DD-PBE0": -11.1, "r²SCAN": -4.12, "PBEsol": -0.69}, "η_in_HSE06": 0.44}, {"nucleus": "¹⁷O", "count": 2, "place_Å": "1.37 1.21 1.40", "from_the_nearest_atom_with_the_most_spin_Å": 2.51, "neighbours": "1 Si at 1.83 Å and 2 Ge at 1.92 Å", "spin_on_each_atom": {"HSE06": 0.057, "DD-PBE0": 0.057, "r²SCAN": 0.068, "PBEsol": 0.063}, "spin_in_its_sphere_in_HSE06": {"s": 0.002, "p": 0.052}, "isotropic_a_MHz": {"HSE06": -9.67, "DD-PBE0": -9.71, "r²SCAN": -10.1, "PBEsol": -4.31}, "core's_part_of_a_in_HSE06_MHz": 8.66, "axial_b_MHz": {"HSE06": -10.6, "DD-PBE0": -10.5, "r²SCAN": -11.8, "PBEsol": -10.3}, "principal_values_in_HSE06_MHz": [-30.8, 1.02, 0.81], "axis_of_b_in_HSE06": "-0.27 0.90 0.34", "quadrupole_coupling_eQVzz/h_MHz": {"HSE06": 7.1, "DD-PBE0": 7.1, "r²SCAN": 6.44, "PBEsol": 6.42}, "η_in_HSE06": 0.18}, {"nucleus": "¹⁷O", "count": 2, "place_Å": "1.43 -3.13 1.40", "from_the_nearest_atom_with_the_most_spin_Å": 2.6, "neighbours": "3 Ge at 1.86 to 1.92 Å", "spin_on_each_atom": {"HSE06": 0.021, "DD-PBE0": 0.02, "r²SCAN": 0.029, "PBEsol": 0.029}, "spin_in_its_sphere_in_HSE06": {"p": 0.019}, "isotropic_a_MHz": {"HSE06": -2.0, "DD-PBE0": -2.01, "r²SCAN": -3.04, "PBEsol": -1.14}, "core's_part_of_a_in_HSE06_MHz": 3.25, "axial_b_MHz": {"HSE06": -4.35, "DD-PBE0": -4.32, "r²SCAN": -5.5, "PBEsol": -5.09}, "principal_values_in_HSE06_MHz": [-10.7, 2.53, 2.18], "axis_of_b_in_HSE06": "-0.48 0.80 -0.36", "quadrupole_coupling_eQVzz/h_MHz": {"HSE06": 7.68, "DD-PBE0": 7.67, "r²SCAN": 7.36, "PBEsol": 7.36}, "η_in_HSE06": 0.05}, {"nucleus": "⁷³Ge", "count": 1, "place_Å": "2.36 -2.36 -0.01", "from_the_nearest_atom_with_the_most_spin_Å": 2.05, "neighbours": "6 O at 1.83 to 2.05 Å", "spin_on_each_atom": {"HSE06": -0.007, "DD-PBE0": -0.007, "r²SCAN": -0.007, "PBEsol": -0.004}, "spin_in_its_sphere_in_HSE06": {"s": -0.002, "p": -0.005, "d": -0.002}, "isotropic_a_MHz": {"HSE06": 4.32, "DD-PBE0": 4.25, "r²SCAN": 4.88, "PBEsol": 4.38}, "axial_b_MHz": {"HSE06": 0.16, "DD-PBE0": 0.16, "r²SCAN": 0.17, "PBEsol": 0.1}, "principal_values_in_HSE06_MHz": [4.65, 4.22, 4.1], "axis_of_b_in_HSE06": "-0.71 0.71 0.06", "quadrupole_coupling_eQVzz/h_MHz": {"HSE06": -25.7, "DD-PBE0": -25.8, "r²SCAN": -19.1, "PBEsol": -16.1}, "η_in_HSE06": 0.72}, {"nucleus": "⁷³Ge", "count": 2, "place_Å": "2.26 2.12 2.84", "from_the_nearest_atom_with_the_most_spin_Å": 4.27, "neighbours": "6 O at 1.87 to 1.92 Å", "spin_on_each_atom": {"HSE06": 0.0, "DD-PBE0": 0.0, "r²SCAN": -0.001, "PBEsol": -0.001}, "spin_in_its_sphere_in_HSE06": {"s": -0.001, "d": 0.001}, "isotropic_a_MHz": {"HSE06": 1.84, "DD-PBE0": 1.8, "r²SCAN": 2.5, "PBEsol": 1.89}, "axial_b_MHz": {"HSE06": -0.1, "DD-PBE0": -0.1, "r²SCAN": -0.02, "PBEsol": -0.02}, "principal_values_in_HSE06_MHz": [1.95, 1.93, 1.63], "axis_of_b_in_HSE06": "0.45 0.55 0.70", "quadrupole_coupling_eQVzz/h_MHz": {"HSE06": 17.8, "DD-PBE0": 17.8, "r²SCAN": 16.2, "PBEsol": 15.7}, "η_in_HSE06": 0.24}, {"nucleus": "⁷³Ge", "count": 1, "place_Å": "-2.12 2.12 0.00", "from_the_nearest_atom_with_the_most_spin_Å": 4.29, "neighbours": "6 O at 1.88 to 1.93 Å", "spin_on_each_atom": {"HSE06": -0.001, "DD-PBE0": -0.001, "r²SCAN": -0.001, "PBEsol": -0.001}, "isotropic_a_MHz": {"HSE06": 0.99, "DD-PBE0": 0.97, "r²SCAN": 1.51, "PBEsol": 1.54}, "axial_b_MHz": {"HSE06": 0.01, "DD-PBE0": 0.01, "r²SCAN": 0.02, "PBEsol": 0.01}, "principal_values_in_HSE06_MHz": [1.01, 0.98, 0.97], "quadrupole_coupling_eQVzz/h_MHz": {"HSE06": 15.7, "DD-PBE0": 15.7, "r²SCAN": 13.8, "PBEsol": 13.2}, "η_in_HSE06": 0.44}], "agreement_between_methods": {"about": "Each is against HSE06. The overlap is 1 − Σ|s − s′|/Σ(|s| + |s′|) over all atoms, and is 1 where their spins are the same. The counts and the mean are over the shells above that have a principal value of 5 MHz or more in HSE06, and the mean is of the changes' sizes, in the principal value whose axis lies nearest to that of HSE06's largest. DD-PBE0 has nearly HSE06's share of exact exchange in this host, so their agreement is little test.", "DD-PBE0": {"overlap_of_the_atoms'_spins": 1.0, "shells_with_the_same_sign_of_a": "5 of 5", "same_strongest_shell": true, "mean_change_in_the_largest_principal_value_percent": 0}, "r²SCAN": {"overlap_of_the_atoms'_spins": 0.71, "shells_with_the_same_sign_of_a": "5 of 5", "same_strongest_shell": true, "mean_change_in_the_largest_principal_value_percent": 19}, "PBEsol": {"overlap_of_the_atoms'_spins": 0.58, "shells_with_the_same_sign_of_a": "5 of 5", "same_strongest_shell": true, "mean_change_in_the_largest_principal_value_percent": 24}}, "host_crystal": {"space_group": "P4_2/mnm", "primitive_cell_Å": ["0.0000 0.0000 2.8701", "4.4116 0.0000 0.0000", "0.0000 4.4116 0.0000"], "supercell_matrix": [[3, 0, 2], [-3, 2, 0], [-3, 0, 2]], "nearest_image_Å": 12.3}, "run_times": ["a rough start in PBEsol or PBEsol+U, an HSE06 relaxation, and the couplings in HSE06 and then in the three other methods, in VASP (144 atoms): 5,767 s on 16 vCPUs (AMD EPYC)."]}